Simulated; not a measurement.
{"subject": "Diffusion of one Cu adatom on monolayer WSe₂", "series": ["Adatoms on monolayer WSe₂, in which the adatom changes", "Cu adatoms on free-standing monolayers, in which the monolayer changes"], "substrate": "The cell has W₁₆Se₃₂ and one adatom, in 13.20 × 13.20 Å at 60°, and is 18.8 Å high. The sheet is free-standing, with no atom held, and its unstrained r²SCAN+rVV10 lattice constant is 3.299 Å. The clean slab was relaxed in each semilocal method, also from one random shake, which found nothing lower by over 0.02 eV.", "method": {"r²SCAN+rVV10": "Plane-wave PAW in the DFT code, with a cutoff of 450 eV (the middle of a smooth one), 2 × 2 k-points centred on Γ, Gaussian smearing of 0.01 eV extrapolated to zero, and a dipole correction. Spin is collinear, with a free moment. Each site and saddle is converged to 0.03 eV/Å on DFT's own forces, and each saddle's DFT curvature along its path is negative or nearly zero, unless a doubt says otherwise. Forces had an SCF tolerance of 1e-6 eV an atom, which is looser than the default. Each energy had the default, and the program's search for lower electronic states.", "rev-vdW-DF2": "Converged in the same way at its own lattice constant (+0.2%), with a cutoff of 420 eV. Its points began at r²SCAN+rVV10's, and it had no search of its own for other sites or paths.", "PBEsol": "Converged in the same way at its own lattice constant (-0.9%), with a cutoff of 420 eV. Its points began at r²SCAN+rVV10's, and it had no search of its own for other sites or paths.", "HSE06+D3(BJ)": "Single points on r²SCAN+rVV10's structures, at 420 eV, with the search for lower electronic states. D3 has its published weights, under which its coefficients can jump along a path, so the barriers are HSE06's without it. Only each route's highest saddle was repeated.", "search": "The learned potential PET-MAD-S v1.6.0 and then PET-OMat-S v1.0.0, corrected to this case's 19 r²SCAN+rVV10 points, proposed the structures. From 6 unlike places it found 2 sites and traced 2 paths between sites. Exchange with the surface's atoms isn't covered. Every energy here is DFT's, but which sites a saddle joins, and the stability of each point in other directions, rest on that corrected potential.", "left_out": "The energies have no zero-point or thermal part, and no spin–orbit coupling. The cell is neutral, and the surface has no defects but those named."}, "known_errors": ["Against 87 measured barriers on flat faces, mostly of metals, r²SCAN+rVV10's median error is 26% (0.08 eV), more often too high than too low, which misses our mark of 20%. Between cases that share an adatom or a substrate and differ by over 0.1 eV, it has the right order in 169 of 186 pairs, with a mean error of 47% of the mean difference. The measurements have errors too, and those of different laboratories sometimes differ severalfold. Only 9 of them aren't on metals (Ge(001), Si(001), TiO2(110), graphene), and there the median error is 31% (0.09 eV), or 26% in PBEsol.", "Against 26 measured adsorption energies of metal atoms, nearly all on metals, r²SCAN+rVV10's median error is 26% (0.53 eV; always guessing the measured median gives 15%), and it binds too strongly in 21. That misses our mark of 10%.", "A harder search from other starts, begun on another potential, was made for 10 random cases of this sort. It changed 1 of 8 barriers by over 0.03 eV (+0.03 eV), and 1 more had a value in only one of the searches. Rearranged structures are only met by chance, and it met one over 0.1 eV below the usual search's lowest in none of those cases. In one its lowest site was 0.4 eV (15%) higher.", "In 5 random cases on sheets, a wider cell changed barriers by a mean of 0.01 eV (2% of their mean size) and at most 0.02 eV, and adsorption energies by a mean of 0.03 eV (1% of their mean size) and at most 0.08 eV. In 1 case the larger cell gave no barrier."], "meanings": "An adsorption energy is from the clean slab and the free atom, and is negative where the atom binds. A barrier for hopping is the highest saddle on the lowest route that was found from the adatom's lowest site to a copy of it, less that site's energy. A structure counts as rearranged, and not as a site, if an atom of the slab has left its place, or if the adatom lies over 2 Å below where it would touch the slab from above (by covalent radii).", "energies_eV": {"barrier for hopping, in the easiest direction": {"r²SCAN+rVV10": 0.242, "rev-vdW-DF2": 0.139, "PBEsol": 0.265, "HSE06": 0.089}, "adsorption energy": {"r²SCAN+rVV10": -1.32, "rev-vdW-DF2": -1.009, "PBEsol": -1.381, "HSE06+D3(BJ)": -1.053}}, "agreement_between_methods": ["The barrier for hopping spans 0.176 eV among these 4 methods, or 96% of their mean size.", "The adsorption energy spans 0.372 eV among these 4 methods, or 31% of their mean size.", "They agree on the sign of each energy that more than one of them gives."], "rates_per_second": {"about": "At 25, 100, 250 and 400 °C, for crossing one copy of that saddle from the site that its barrier counts from, by transition-state theory with no tunnelling or recrossing. Every method takes r²SCAN+rVV10's prefactors, which treat the adatom alone, on a held slab, as a quantum harmonic oscillator. The prefactors haven't been checked against measurements, and an error of 0.1 eV in a barrier changes a rate 49-fold at 25 °C and 5.6-fold at 400 °C.", "hopping, in the easiest direction": {"prefactor": "5.3e12, 5.3e12, 5.3e12, 5.2e12 (from vibrations of 3.8, 3.9 and 3.9 THz at the site, and 3.0 and 3.7 THz across the saddle)", "note": "The barrier is under 3 kT from 100 °C in HSE06, and from 400 °C in rev-vdW-DF2. The motion is then no longer by separate hops, and the rate is only a scale.", "r²SCAN+rVV10": "4.3e8, 2.9e9, 2.5e10, 8.1e10", "rev-vdW-DF2": "2.4e10, 7.0e10, 2.4e11, 4.8e11", "PBEsol": "1.8e8, 1.4e9, 1.5e10, 5.4e10", "HSE06": "1.7e11, 3.3e11, 7.3e11, 1.1e12", "fastest_over_slowest": "9.4e2, 2.4e2, 50, 21"}}, "routes_in_r²SCAN+rVV10": {"barrier for hopping, in the easiest direction": "Routes of this height span the whole plane. On the corrected potential one of them has 2 moves, of 1.9 and 1.9 Å, and advances by (-1.6, -2.8) Å."}, "sites_and_saddles_in_r²SCAN+rVV10": {"lowest site": {"place": "the site above W", "nearest_neighbours_A": "3 Se at 2.36, 1 W at 2.96", "height_over_the_clean_slab's_outermost_atom_A": 1.34, "most_displaced_atom_of_the_slab": "Se, by 0.08 Å", "adatom's_Bader_charge_e": 0.23, "adatom's_Hirshfeld_moment_muB": 0.4, "cell's_moment_muB": 1.0, "highest_filled_and_lowest_empty_level_at_the_sampled_k_points_from_the_vacuum_eV": {"r²SCAN+rVV10": [-4.15, -3.65], "HSE06+D3(BJ)": [-3.96, -3.32]}, "atoms_around_the_adatom_A": "Cu 0.00 0.00 0.00; Se -1.71 0.99 -1.29; Se 0.00 -1.98 -1.29; Se 1.71 0.99 -1.29; W 0.00 0.00 -2.96; Se -3.31 -1.91 -1.33; Se 0.00 3.83 -1.33; Se 3.31 -1.91 -1.33"}, "saddle of the hop": {"energy_over_the_lowest_site_eV": 0.242, "place": "0.9 Å from a hexagon's centre", "nearest_neighbours_A": "2 Se at 2.40", "height_over_the_clean_slab's_outermost_atom_A": 1.74, "most_displaced_atom_of_the_slab": "Se, by 0.03 Å", "adatom's_Bader_charge_e": 0.19, "adatom's_Hirshfeld_moment_muB": 0.47, "cell's_moment_muB": 1.0, "highest_filled_and_lowest_empty_level_at_the_sampled_k_points_from_the_vacuum_eV": {"r²SCAN+rVV10": [-4.3, -3.78], "HSE06+D3(BJ)": [-4.11, -3.45]}, "adatom's_rough_share_of_the_motion_along_the_path": 0.97, "atoms_around_the_adatom_A": "Cu 0.00 0.00 0.00; Se 0.89 -1.42 -1.72; Se -0.79 1.48 -1.72; Se -2.41 -1.39 -1.72; Se 2.53 1.46 -1.72; W 0.88 0.51 -3.39; W -0.77 -2.35 -3.39; W -2.42 0.51 -3.39"}, "other site 1": {"energy_over_the_lowest_site_eV": 0.15, "place": "a hexagon's centre", "nearest_neighbours_A": "3 Se at 2.47", "height_over_the_clean_slab's_outermost_atom_A": 1.6, "most_displaced_atom_of_the_slab": "Se, by 0.04 Å", "adatom's_Bader_charge_e": 0.24, "adatom's_Hirshfeld_moment_muB": 0.38, "cell's_moment_muB": 1.0, "highest_filled_and_lowest_empty_level_at_the_sampled_k_points_from_the_vacuum_eV": {"r²SCAN+rVV10": [-4.23, -3.79]}, "atoms_around_the_adatom_A": "Cu 0.00 0.00 0.00; Se 0.00 1.91 -1.56; Se 1.66 -0.96 -1.56; Se -1.66 -0.96 -1.56; W 1.65 0.95 -3.24; W 0.00 -1.90 -3.24; W -1.65 0.95 -3.24; Se 3.31 1.91 -1.59; Se 0.00 -3.82 -1.59; Se -3.31 1.91 -1.59"}}, "clean_surface": {"band_edges_on_a_Γ_centred_3x3_mesh_from_the_vacuum_eV": {"r²SCAN+rVV10": [-5.35, -3.64], "HSE06+D3(BJ)": [-5.48, -3.44]}, "the_same_at_the_k_points_of_the_adatom's_runs,_which_can_miss_the_edges": {"r²SCAN+rVV10": [-5.51, -3.41], "HSE06+D3(BJ)": [-5.66, -3.18]}}, "free_atom": {"moment_muB": {"r²SCAN+rVV10": 1.0, "rev-vdW-DF2": 1.0, "PBEsol": 1.0, "HSE06+D3(BJ)": 1.0}}, "run_times": ["r²SCAN+rVV10 scan of a sheet's lattice constant in the DFT code (3 atoms): 15 s on 8 vCPUs (AMD EPYC).", "r²SCAN+rVV10 relaxation of a clean slab (48 atoms): 190 s on 16 vCPUs (AMD EPYC).", "search for sites and paths on the learned potential PET-MAD-S v1.6.0 (49 atoms): 57 s on 8 vCPUs (AMD EPYC).", "r²SCAN+rVV10 single points that steer the search in the DFT code, 4 runs (49 atoms): 60 to 166 s each on 16 vCPUs (Intel Xeon, Intel Xeon 6975P-C).", "search for sites and paths on the learned potential PET-OMat-S v1.0.0, corrected to the DFT points so far, 2 runs (49 atoms): 97 to 98 s each on 8 vCPUs (AMD EPYC).", "r²SCAN+rVV10 points that settle a minimum, and its search for lower states, in the DFT code, 2 runs (49 atoms): 289 to 665 s each on 16 vCPUs (AMD EPYC, Intel Xeon).", "r²SCAN+rVV10 points that settle a saddle, and its search for lower states, in the DFT code (49 atoms): 543 s on 16 vCPUs (Intel Xeon).", "r²SCAN+rVV10 single point of a clean slab, with the search for lower states, in the DFT code (48 atoms): 168 s on 16 vCPUs (AMD EPYC).", "r²SCAN+rVV10 states of a free atom in the DFT code (1 atoms): 31 s on 8 vCPUs (AMD EPYC).", "r²SCAN+rVV10 single point of a clean slab, for its band edges, in the DFT code (48 atoms): 8 s on one H200.", "r²SCAN+rVV10 single points for the adatom's vibrations in the DFT code, 2 runs (49 atoms): 225 to 305 s each on 16 vCPUs (AMD EPYC, Intel Xeon 6975P-C).", "rev-vdW-DF2 scan of a sheet's lattice constant in the DFT code (3 atoms): 22 s on 8 vCPUs (AMD EPYC).", "rev-vdW-DF2 relaxation of a clean slab, 2 runs (48 atoms): 28 to 226 s each on 16 vCPUs (Intel Xeon).", "rev-vdW-DF2 single point of a clean slab, with the search for lower states, in the DFT code (48 atoms): 161 s on 16 vCPUs (Intel Xeon).", "rev-vdW-DF2 states of a free atom in the DFT code (1 atoms): 23 s on 8 vCPUs (AMD EPYC).", "rev-vdW-DF2 points that settle a minimum, and its search for lower states, in the DFT code, 2 runs (49 atoms): 136 to 277 s each on 16 vCPUs (AMD EPYC, Intel Xeon).", "rev-vdW-DF2 points that settle a saddle, and its search for lower states, in the DFT code (49 atoms): 339 s on 16 vCPUs (Intel Xeon).", "PBEsol scan of a sheet's lattice constant in the DFT code (3 atoms): 18 s on 8 vCPUs (AMD EPYC).", "PBEsol relaxation of a clean slab, 2 runs (48 atoms): 20 to 72 s each on 16 vCPUs (AMD EPYC, Intel Xeon).", "PBEsol single point of a clean slab, with the search for lower states, in the DFT code (48 atoms): 121 s on 16 vCPUs (Intel Xeon).", "PBEsol states of a free atom in the DFT code (1 atoms): 11 s on 8 vCPUs (AMD EPYC).", "PBEsol points that settle a minimum, and its search for lower states, in the DFT code, 2 runs (49 atoms): 228 to 304 s each on 16 vCPUs (Intel Xeon).", "PBEsol points that settle a saddle, and its search for lower states, in the DFT code (49 atoms): 221 s on 16 vCPUs (Intel Xeon 6975P-C).", "HSE06+D3(BJ) single point of a clean slab, with the search for lower states, in the DFT code (48 atoms): 1,375 s on 32 vCPUs (AMD EPYC 9755).", "HSE06+D3(BJ) states of a free atom in the DFT code (1 atoms): 22 s on 8 vCPUs (AMD EPYC).", "HSE06+D3(BJ) single point of a clean slab, for its band edges, in the DFT code (48 atoms): 103 s on 32 vCPUs (AMD EPYC 9755).", "HSE06+D3(BJ) single points, with the search for lower states, in the DFT code (49 atoms): 3,540 s on 32 vCPUs (AMD EPYC 9755)."]}